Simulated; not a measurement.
{"formula": "Hf3Co2IrGa3", "space_group": "P-62m", "property": "plasma frequency and Fermi velocity", "method": {"name": "r²SCAN", "program": "The DFT code and BoltzTraP2 26.3.1", "known_error": "In our tests on 28 metals, its plasma frequencies missed the measured ones by 13% in the median and were mostly too high, most of all in the magnets Fe and FeSn, at 1.7 and 2.6 times the measured."}, "notes": ["BoltzTraP2 interpolated the bands from 198 irreducible k-points. The sums over the Fermi surface are at 300 K, without spin–orbit coupling. The plasma frequency is Drude's, unscreened. All electrons are taken to have one mean free path λ, which isn't calculated. Correlations that make electrons heavier are left out.", "These are the figures of the magnetic order that is given, and can change much with that order.", "The remaining notes are on the crystal's structure and ground state.", "r²SCAN puts the magnetic metals Cr, Fe and Co too low in energy beside many of their compounds, so one that has been made can seem unstable, most of all where that element is among its competing phases.", "r²SCAN can give a metal moments that are too large, or that the real one lacks, and can choose the wrong order."], "values": {"plasma_frequency_eV": 2.52, "rms_fermi_velocity_1e5_m_per_s": 2.33, "resistivity_times_mean_free_path_1e-16_ohm_m2": 21.0, "lowest_plasma_frequency_eV": 2.29, "highest_plasma_frequency_eV": 2.94, "resistivity_times_mean_free_path_along_best_axis_1e-16_ohm_m2": 16.7, "resistivity_times_mean_free_path_along_worst_axis_1e-16_ohm_m2": 24.1, "spin_polarisation_of_current_percent": 12}, "structure": {"cell": {"a": 7.07, "c": 3.265}, "sites": [["Hf", "3f", 0.3966, 0, 0], ["Co", "2d", "1/3", "2/3", 0.5], ["Ir", "1a", 0, 0, 0], ["Ga", "3g", 0.7187, 0, 0.5]], "relaxed_in": "r²SCAN", "starting_structure": "a calculated one from the Open Quantum Materials Database"}, "ground_state": {"method": "r²SCAN", "program": "dft", "energy_above_hull_meV_per_atom": 36, "magnetic_order": "ferrimagnetic"}, "notes_on_the_results": {"notes": ["The plasma frequency is 2.29 eV in the ab plane and 2.94 along c, with a root mean square of 2.52.", "The resistivity times λ is 24.1 × 10⁻¹⁶ Ω m² in the ab plane and 16.7 along c, with a harmonic mean of 21.0.", "The mean plasma frequency is 1.89 eV for the majority spin and 1.67 eV for the minority spin, which add in squares. In these sums the two spins have 0.38 and 0.33 states per eV and atom, with root-mean-square velocities of 2.38 and 2.27 × 10⁵ m/s. With one relaxation time, the current's spin polarisation is 12%, in favour of the majority spin."]}, "run_times": {"this_property": ["r²SCAN single point with band energies, 3 runs (9 atoms, 735 k-points, spin-polarised): from 24 s (bands at 72 k-points) to 55 s (bands at 320 k-points) on 16 vCPUs (AMD EPYC), summing to 1.9 min.", "BoltzTraP2, band interpolation and Boltzmann transport, 2 runs (9 atoms, 8 bands): 4 s (72 irreducible k-points) and 5 s (198 irreducible k-points) on 4 vCPUs (AMD EPYC).", "Together these used 30 vCPU-minutes."]}}